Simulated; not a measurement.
{"formula": "PrAuIn", "space_group": "P-62m", "property": "electric field gradients and quadrupole couplings", "method": {"name": "r²SCAN", "program": "our DFT code", "known_error": "In our tests on 74 crystals, 83 quadrupole couplings of various elements lay typically 10% from the measured ones, and within 25% four times in five, though small ones can be far off."}, "notes": ["Spin–orbit coupling is left out, which can move the gradients at and beside Au and In. In our tests it moved some heavy elements' by next to nothing, and Bi's in Bi₂Se₃ by over half.", "In our tests on five metals of lanthanides with 4f in the core, each relaxed in both codes, our DFT code's and VASP's gradients at atoms other than the lanthanide and Pt differed by up to a quarter, and small ones and their asymmetries by more.", "The remaining notes are on the crystal's structure and ground state.", "Pr is calculated as trivalent, with its 4f electrons held in the core, so their moment and levels are left out. Its PAW file is pslibrary's, regenerated with an added f projector that was set by agreement with VASP.", "The ground state's values with spin–orbit coupling are our DFT code's without it, plus the changes that VASP finds in r²SCAN, since our DFT code can't add it with our PAW files that hold 4f electrons in the core."], "caution": "Some of these results are doubtful; see the notes after them.", "structure": {"cell": {"a": 7.801, "c": 4.226}, "sites": [["Pr", "3f", 0.411, 0, 0], ["Au", "1a", 0, 0, 0], ["Au", "2d", "1/3", "2/3", 0.5], ["In", "3g", 0.7503, 0, 0.5]], "relaxed_in": "r²SCAN", "starting_structure": "a measured one from the Crystallography Open Database"}, "values": {"sites": null}, "ground_state": {"method": "r²SCAN", "program": "our DFT code", "energy_above_hull_meV_per_atom": 0, "magnetic_order_without_4f_moments": "none"}, "notes_on_the_results": {"notes": ["The gradients are for atoms at rest. Vzz is the tensor's principal value of largest size, in 10²¹ V/m², and η its asymmetry. C_Q is the size of eQVzz/h, for ¹⁹⁷Au, which has spin 3/2 and Q = +547 mb (Stone, IAEA, INDC(NDS)-0833, 2021). A site's number counts its element's sites in the structure's order. None is given as a value, since a gradient at Au didn't settle.", "The gradient at Au1 didn't settle, since its Vzz of about +0.33 changes by 0.09 on a coarser mesh of k-points.", "At Au2, Vzz = +25.7 along c and η = 0, so ¹⁹⁷Au has C_Q = 340 MHz and its NQR line at 170 MHz.", "By Löwdin's projections, Au2's d orbitals hold 9.57 electrons, and dxy + dx²−y² − (dxz + dyz)/2 − dz² is 0.00, with z along the axis of Vzz. These counts move charge from anions to cations, so they compare only between sites with like neighbours, and to about 0.03 electron. A positive imbalance makes Vzz more positive, but uneven p orbitals, which aren't counted, often outweigh it.", "Vzz at other sites: Pr +3.55, In +5.19. Vzz at Pr is unsure, since the 4f electrons are frozen as a round shell, which leaves out their own gradient.", "At another element's site that isn't called unsure, a coarser mesh of k-points may change the gradient by up to a quarter, or by 0.04 × 10²¹ V/m² where it is small.", "The remaining notes are on the crystal's structure and ground state.", "Learned potentials relaxed some other structures of this formula and put them higher, and DFT didn't calculate them, so one may still be lower."]}, "run_times": {"this_property": ["Our DFT code, r²SCAN single point with electric field gradients (9 atoms, 2,299 k-points, 800 eV cutoff): 49 s on 16 vCPUs (AMD EPYC).", "Our DFT code, r²SCAN single point with electric field gradients (9 atoms, 960 k-points, 800 eV cutoff): 92 s on 4 vCPUs (AMD EPYC).", "Our DFT code, r²SCAN single point (9 atoms, 588 k-points): 50 s on 4 vCPUs (AMD EPYC).", "Together these used 23 vCPU-minutes."]}}